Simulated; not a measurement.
{"formula": "Hf2Pt2AlSb", "space_group": "I-42d", "property": "Seebeck coefficient against doping and temperature", "of": {"carriers": "electrons"}, "method": {"name": "Boltzmann equation at a constant relaxation time, on r²SCAN's bands with spin–orbit coupling", "program": "The DFT code and BoltzTraP2 26.3.1", "known_error": "In our only tests with gaps over 1 eV in r²SCAN, on three oxides and TiCoSb, whose gaps reach 2.2 eV, it fell short of all 14 measured coefficients, typically by a third."}, "notes": ["BoltzTraP2 interpolated the bands from 172 k-points that symmetry leaves distinct, and misses further points near the edges by about 1 meV.", "In an intermetallic compound of a transition metal, HSE06 can make the gap far too wide.", "Each mass is that of one parabolic band with as many electrons and the same conductivity or Seebeck coefficient. Those are of the electrons alone, and count the undoped crystal's own among them.", "The values without an axis are for grains of all orientations side by side.", "While one sign of carrier conducts, the coefficient depends on how the relaxation time changes with energy, and not on its length. The second set of values has scattering in proportion to the density of states, which in doped crystals missed measurements by more, nearly always falling short, and sometimes had the wrong sign.", "Doping only moves the Fermi level in the static crystal's bands, which is crude at 10²¹ per cm³. Phonon drag and polarons are left out, and whether the crystal can be so doped or so heated isn't calculated.", "The remaining notes are on the crystal's structure and ground state.", "In an intermetallic compound, boride, carbide or silicide of a transition metal, the gap in r²SCAN can be too wide as well as too narrow.", "With spin–orbit coupling a gap in r²SCAN is usually too narrow, so it needn't be nearer the real one than the gap without."], "caution": "Some of these results are doubtful; see the notes after them.", "structure": {"cell": {"a": 6.266, "c": 12.53}, "sites": [["Hf", "8c", 0, 0, 0.2455], ["Pt", "8d", 0.2393, 0.25, 0.125], ["Al", "4a", 0, 0, 0], ["Sb", "4b", 0, 0, 0.5]], "relaxed_in": "r²SCAN", "starting_structure": "a calculated one from the Open Quantum Materials Database"}, "values": {"net_doping_per_cm3": [1e+18, 1e+19, 1e+20, 1e+21], "seebeck_coefficient_microvolt_per_K": {"300 K": [-499, -308, -161, -55], "600 K": [-642, -445, -260, -106], "900 K": [-576, -511, -319, -147]}, "seebeck_coefficient_with_scattering_by_density_of_states_microvolt_per_K": {"300 K": [-412, -218, -57, -30], "600 K": [-527, -331, -152, -59], "900 K": [-527, -408, -221, -86]}, "seebeck_coefficient_by_axis_microvolt_per_K": {"a": {"300 K": [-496, -304, -157, -63], "600 K": [-643, -447, -263, -114], "900 K": [-585, -517, -326, -154]}, "c": {"300 K": [-508, -318, -172, -37], "600 K": [-639, -442, -252, -83], "900 K": [-554, -495, -302, -124]}}, "conductivity_over_relaxation_time_1e18_per_ohm_m_s": {"300 K": [0.033, 0.33, 3.1, 26], "600 K": [0.029, 0.29, 2.8, 24], "900 K": [0.032, 0.26, 2.6, 23]}, "conductivity_over_relaxation_time_by_axis_1e18_per_ohm_m_s": {"a": {"300 K": [0.035, 0.35, 3.2, 27], "600 K": [0.031, 0.31, 3.0, 26], "900 K": [0.035, 0.28, 2.8, 26]}, "c": {"300 K": [0.028, 0.28, 2.8, 22], "600 K": [0.026, 0.26, 2.5, 20], "900 K": [0.028, 0.22, 2.2, 17]}}, "undoped_seebeck_coefficient_microvolt_per_K": {"600 K": -165, "900 K": -169}, "undoped_seebeck_coefficient_with_scattering_by_density_of_states_microvolt_per_K": {"600 K": -470, "900 K": -296}, "undoped_seebeck_coefficient_by_axis_microvolt_per_K": {"a": {"600 K": -172, "900 K": -183}, "c": {"600 K": -149, "900 K": -137}}, "undoped_conductivity_over_relaxation_time_1e18_per_ohm_m_s": {"600 K": 0.00033, "900 K": 0.018}, "undoped_conductivity_over_relaxation_time_by_axis_1e18_per_ohm_m_s": {"a": {"600 K": 0.00035, "900 K": 0.019}, "c": {"600 K": 0.0003, "900 K": 0.015}}, "undoped_carriers_of_each_sign_per_cm3": {"600 K": 6700000000000000.0, "900 K": 4.2e+17}, "fermi_level_above_the_conduction_band_bottom_eV": {"300 K": [-0.08, -0.02, 0.07, 0.22], "600 K": [-0.23, -0.11, 0.02, 0.21], "900 K": [-0.41, -0.24, -0.05, 0.18]}, "conductivity_mass_in_electron_masses": {"300 K": [0.86, 0.86, 0.91, 1.1], "600 K": [0.97, 0.97, 1.0, 1.2], "900 K": [1.1, 1.1, 1.1, 1.2]}, "seebeck_mass_in_electron_masses": {"300 K": [1.0, 1.1, 1.5, 1.9], "600 K": [1.6, 1.6, 1.7, 1.9], "900 K": [1.8, 1.8, 1.8, 2.0]}, "highest_power_factor_over_relaxation_time_1e10_W_per_m_K2_s": {"300 K": 11, "600 K": 29, "900 K": 49}, "doping_at_that_power_factor_per_cm3": {"300 K": 3e+20, "600 K": 6e+20, "900 K": 1e+21}, "seebeck_coefficient_at_that_power_factor_microvolt_per_K": {"300 K": -106, "600 K": -140, "900 K": -147}, "gap_of_these_bands_eV": 1.03}, "ground_state": {"method": "r²SCAN", "program": "dft", "energy_above_hull_meV_per_atom": 0, "magnetic_order": "none"}, "notes_on_the_results": {"notes": ["The undoped crystal's own electrons and holes change the coefficient by 10 μV/K or more up to 10¹⁸ per cm³ at 900 K, and the second set's often at heavier doping and lower temperature too. Those values hang on the gap, and on giving electrons and holes the same relaxation time. HSE06 gives these bands a gap of 1.24 eV.", "The bands have a gap of 1.03 eV, against a gap of 1.15 eV without spin–orbit coupling.", "Within 0.3 eV of their bottom, the conduction bands have minima at Γ (one valley) and at the zone-boundary point k = (0, 0, 1) (one valley, shared by 2 bands, 0.09 eV higher). Here k is in the reciprocal axes of the conventional cell. Valleys with a barrier of under 15 meV between them count as one.", "The undoped values hang on the gap, and the coefficient above all on the assumption that electrons and holes have the same relaxation time. At 600 K they hold only for a perfect crystal, since a real one's defects can outnumber so few carriers. At 300 K the gap is too wide for the sums to give them.", "The highest power factor is sought among the dopings of 10¹⁷ to 10²¹ per cm³ that give the coefficient the carriers' own sign, and leave the Fermi level within 0.5 eV of the gap. At 900 K it is still rising at one of those limits."]}, "run_times": {"this_property": ["r²SCAN+SOC single point with band energies, 3 runs (12 atoms, 36 k-points): from 33 s (bands at 20 k-points) to 46 s (bands at 94 k-points) on 16 vCPUs, summing to 2.0 min.", "BoltzTraP2, band interpolation and Boltzmann transport (12 atoms, 26 bands, 172 irreducible k-points): 8 s on 4 vCPUs (AMD EPYC).", "BoltzTraP2, band interpolation and search for valleys (12 atoms, 26 bands, 172 irreducible k-points): 3 s on 4 vCPUs (AMD EPYC).", "Together these used 33 vCPU-minutes."]}}